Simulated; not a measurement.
{"formula": "Sr3La2N4", "space_group": "C2/m", "property": "surface energy and work function", "of": {"face": "(1 0 1)", "terminations": ["2 N (out of SrLaN2), with Sr at 0.15 Å, SrLaN (out of SrLaN2) at 0.31 Å and SrLaN2 at 2.67 Å beneath it as cut", "N (out of SrLaN2), with SrLa (out of SrLaN2) at 0.26 Å and SrLaN2 at 2.64 Å beneath it as cut"]}, "method": {"name": "r²SCAN on a slab", "program": "dft", "known_error": "In our r²SCAN tests, work functions were 0.2 eV too low on average and up to 0.7 (37 faces of 16 crystals), and five elements' mean surface energies within 21% of measurement; compounds' are untested."}, "notes": ["The surface stress is rough: in our test on one face of a metal, it went from 0.8 to 1.9 N/m with the mesh and the thickness.", "The cut isn't flat, but goes round some atoms.", "The cut breaks 6.9 La–N (2.40 to 2.70 Å) and 5.5 Sr–N (2.61 to 2.79 Å) bonds per nm², for the two new faces together.", "The slab's two sides differ, so its energy and stress are their means, and any pair of numbers is in the order of the terminations.", "The slab is bare and stoichiometric. A learned potential (PET-OMat) chose its cut and starting positions, from which r²SCAN relaxed it, with its middle held. A reconstruction may have been missed, and no other thickness was tried."], "caution": "Some of these results are doubtful; see the notes after them.", "values": {"mean_surface_energy_J_per_m2": 0.63, "work_function_eV": [2.4, 2.33], "mean_tensile_surface_stress_averaged_over_directions_N_per_m": 0.7, "outer_atoms_move_out_from_slab_middle_A": [{"N": -0.26}, {"N": -0.21}]}, "structure": {"cell": {"a": 12.61, "b": 3.774, "c": 9.511, "beta": 120.64}, "sites": [["Sr", "2a", 0, 0, 0], ["Sr", "4i", 0.2085, 0, 0.8254], ["La", "4i", 0.3915, 0, 0.6307], ["N", "4i", 0.2004, 0, 0.3199], ["N", "4i", 0.4104, 0, 0.1236]], "relaxed_in": "r²SCAN", "starting_structure": "a calculated one from the Alexandria database", "slab": {"atoms": 36, "thickness_A": 10.7, "surface_cell": {"a": 3.77, "b": 19.28, "gamma": 90.0}}}, "ground_state": {"method": "r²SCAN", "program": "dft", "energy_above_hull_meV_per_atom": 60, "magnetic_order": "none"}, "notes_on_the_results": {"notes": ["Relaxing forms new N–N bonds of 1.40 Å.", "It moves N atoms by up to 2.5 Å, so the values are of a face that has rearranged, and may no longer end as it was cut.", "The remaining notes are on the crystal's structure and ground state.", "The ground state's bands, in r²SCAN, touch or overlap only slightly, and that functional can close a real gap."]}, "run_times": {"this_property": ["The learned potential PET-OMat, first guess at the structure, which DFT may not use (9 atoms): 11 s on 4 vCPUs (Intel Xeon).", "The learned potential PET-OMat, screening and relaxations of candidate slabs, 3 runs (at most 112 atoms): from 70 s (1 face) to 6.3 min (17 faces) on 16 vCPUs (AMD EPYC), summing to 8.7 min.", "r²SCAN relaxation in a fixed cell, 3 runs (cell with vacuum): from 29 s (18 atoms, 60 k-points, 4 steps) to 2.4 min (36 atoms, 20 k-points, 8 steps) on 16 vCPUs (AMD EPYC), summing to 4.0 min.", "r²SCAN single point, 6 runs: from 28 s (18 atoms, 135 k-points, cell with vacuum) to 2.1 min (36 atoms, 49 k-points, cell with vacuum) on 16 vCPUs, summing to 6.0 min.", "r²SCAN single point with band energies (36 atoms, 49 k-points, bands at 20 k-points, cell with vacuum): 78 s on 16 vCPUs (AMD EPYC).", "Together these used 5.3 vCPU-hours.", "These runs were for 3 cuts of its faces together."]}}